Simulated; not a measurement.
{"formula": "Ba2Mg2As3", "space_group": "C2/m", "property": "dielectric response", "method": {"name": "r²SCAN perturbation theory for the field, and r²SCAN+rVV10 finite displacements for the vibrations, at 0 K", "program": "dft", "known_error": "In our tests against measurements, in r²SCAN, electronic permittivities of main-group and closed-shell compounds were typically 4% too high (65 crystals), and static ones under 20 were 4% off (85, mostly measured at room temperature)."}, "notes": ["In our tests on crystals that have gaps under 1.5 eV and no Pb or Bi, the electronic permittivity was up to 40% off.", "The indices and the reflectance, at normal incidence, hold well below the gap and above the vibrations, and the polarisability is by Clausius and Mossotti's relation. A single permittivity is a mean over directions, and the single index and the reflectance follow from the mean electronic permittivity. The principal indices are listed lowest first, and the birefringence is their spread.", "Tensors have x along a and y in the plane of a and b, and a Born tensor is that of the atom at its site's listed position, with a row for each direction of the field. An element's sites are numbered in the structure's order.", "The listed frequencies are harmonic, at Γ and transverse, with each degenerate set given once. Stability away from Γ wasn't calculated."], "caution": "Some of these results are doubtful; see the notes after them.", "values": {"static_permittivity": 16.3, "electronic_permittivity": 8.78, "ionic_permittivity": 7.52, "refractive_index": 2.96, "principal_refractive_indices": [2.913, 2.963, 3.013], "birefringence": 0.1, "reflectance_below_the_gap": 0.245, "electronic_polarisability_Å3_per_formula_unit": 34.2, "static_permittivity_tensor": [[16.1, 0, 0.6], [0, 15.9, 0], [0.6, 0, 16.9]], "electronic_permittivity_tensor": [[8.51, 0, 0.12], [0, 8.78, 0], [0.12, 0, 9.05]], "born_charges_e": [{"site": "Ba1", "mean": 2.57, "tensor": [[2.74, 0, 0.01], [0, 2.55, 0], [-0.15, 0, 2.41]]}, {"site": "Ba2", "mean": 2.7, "tensor": [[2.94, 0, 0.28], [0, 2.44, 0], [0.76, 0, 2.74]]}, {"site": "Mg1", "mean": 1.69, "tensor": [[1.73, 0, -0.24], [0, 1.84, 0], [-0.27, 0, 1.5]]}, {"site": "Mg2", "mean": 1.69, "tensor": [[1.57, 0, -0.07], [0, 1.77, 0], [-0.46, 0, 1.72]]}, {"site": "As1", "mean": -3.08, "tensor": [[-3.12, 0, -0.11], [0, -2.95, 0], [-0.07, 0, -3.18]]}, {"site": "As2", "mean": -3.09, "tensor": [[-3.5, 0, 0.03], [0, -3.11, 0], [0.05, 0, -2.67]]}, {"site": "As3", "mean": -2.47, "tensor": [[-2.36, 0, 0.11], [0, -2.54, 0], [0.13, 0, -2.51]]}], "infrared_active_frequencies_cm-1": [62, 62, 87, 91, 104, 105, 112, 115, 123, 130, 143, 160, 194, 219, 240, 262, 272, 296], "permittivity_that_each_adds": [0.08, 0.3, 0.12, 0.08, 1.25, 1.5, 0.69, 1.04, 0.0, 0.41, 0.21, 0.13, 0.33, 0.34, 0.57, 0.09, 0.21, 0.17], "other_optical_frequencies_cm-1": [63, 68, 73, 73, 74, 83, 93, 94, 113, 113, 119, 129, 152, 166, 197, 229, 232, 241, 265, 265, 310], "highest_polar_longitudinal_frequency_cm-1": 306}, "structure": {"cell": {"a": 17.202, "b": 4.517, "c": 12.689, "beta": 126.27}, "sites": [["Ba", "4i", 0.113, 0, 0.4607], ["Ba", "4i", 0.2294, 0, 0.8311], ["Mg", "4i", 0.0856, 0, 0.1509], ["Mg", "4i", 0.4642, 0, 0.1825], ["As", "4i", 0.109, 0, 0.9583], ["As", "4i", 0.3507, 0, 0.7058], ["As", "4i", 0.4325, 0, 0.3802]], "relaxed_in": "r²SCAN+rVV10", "starting_structure": "a calculated one, made by putting other elements into a structure from the Materials Project or the Crystallography Open Database and relaxing it with the learned potential PET-OMat"}, "ground_state": {"method": "r²SCAN+rVV10", "program": "dft", "energy_above_hull_meV_per_atom": 8, "magnetic_order": "none"}, "notes_on_the_results": {"notes": ["The least direct gap is only 0.64 eV in r²SCAN+rVV10, whose gaps are usually too narrow, so the electronic permittivity and the figures that grow with it may be too large. In our tests r²SCAN's ε∞ was 7% above measurement in GaAs, but 29% in Cu₂O, whose band edge has d states.", "Of the 7.52 that the ions add to the mean permittivity, 1.50 comes from the vibration at 105 cm⁻¹ (kinetic energy 58% As and 40% Ba), 1.25 from that at 104 cm⁻¹ (48% Ba and 47% As) and 1.04 from that at 115 cm⁻¹ (61% As and 37% Ba). The lowest vibration that adds 0.1 or more is at 62 cm⁻¹ (78% Ba and 15% As), and adds 0.30. The polar vibrations' mean frequency, weighted by what each adds and taken over inverse squares, is 115 cm⁻¹.", "The lowest optical vibration's kinetic energy is 88% Ba and 12% As, and the highest one's 88% Mg and 11% As.", "The structure's symmetry forbids piezoelectricity.", "The remaining notes are on the crystal's structure and ground state.", "At its size, the gap in r²SCAN+rVV10 is typically 20 to 40% too narrow, by our tests, and can be under half the real one."]}, "run_times": {"this_property": ["r²SCAN+rVV10 finite-difference Γ-point phonons with their ground state (14 atoms, 108 k-points): 6.6 min on 16 vCPUs (Intel Xeon).", "r²SCAN DFPT permittivity and Born charges with their ground state (14 atoms, 108 k-points, further k-points of its own for the field's response): 3.8 min on 16 vCPUs (Intel Xeon).", "Together these used 2.8 vCPU-hours."]}}